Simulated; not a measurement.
{"formula": "MgIn5Sn4", "space_group": "P4/mmm", "property": "orbital make-up of the electronic states", "method": {"name": "r²SCAN, with Löwdin's projections of the states", "program": "our DFT code", "known_error": "In our tests on 61 crystals, our DFT code and VASP agreed within 0.05 eV on a centre and 1 point on a share nine times in ten, but another choice of orbitals often changes a share by 10 to 60% of itself, and typically moves a centre by 0.1 eV, or by 0.3 for an early metal's d and 0.7 for a metal's p."}, "notes": ["Our DFT code projects the states on free atoms' orbitals, made orthogonal by Löwdin's method, and our own script averages over energy, so counts and shares are approximate.", "A shell's centre is the mean energy of the middle 80% of its filled states, over all its element's atoms, and its marks are the means around their 10% and 90% points. Its count includes its share of the bonds, so a formally empty shell has one too.", "Energies are from the Fermi level, and states are counted down to −17 eV. A shell may have gaps between its marks, so its centre is a mean and needn't be a level. Weight in a distant band can pull a mark far out, and the centre too.", "Densities of states are of both spins, and are converged to about 5%, except beside narrow peaks and in dips. Those at the Fermi level are averaged over about 0.1 eV, so beside a steep edge they take in its tail.", "The rest of the states lies in shells that aren't named, such as most elements' outer s, or in no orbital, as between the atoms. Most metals' empty p shells aren't projected on, so their neighbours' counts and shares take in part of that weight.", "These states are calculated without spin–orbit coupling, which would split In 5p and Sn 5p.", "The remaining notes are on the crystal's structure and ground state.", "r²SCAN puts grey tin, the reference for Sn, about 0.1 eV per atom too far below white tin, the metal (against the real difference in Mehl et al., arXiv:2010.07168). So a metal's formation energy can be about 0.1 eV too high for each Sn atom, as our fit to measured intermetallics also finds, with a wide scatter. That changes its energy above the hull only where elemental Sn is a competing phase."], "structure": {"cell": {"a": 4.044, "c": 16.038}, "sites": [["Mg", "1a", 0, 0, 0], ["In", "1d", 0.5, 0.5, 0.5], ["In", "2h", 0.5, 0.5, 0.0979], ["In", "2h", 0.5, 0.5, 0.2968], ["Sn", "2g", 0, 0, 0.1905], ["Sn", "2g", 0, 0, 0.3936]], "relaxed_in": "r²SCAN", "starting_structure": "a calculated one from the Alexandria database"}, "values": {"filled_shells": {"In 5s": {"electrons_per_atom": 1.4, "centre_eV": -4.65, "lower_mark_eV": -8.6, "upper_mark_eV": -1.0}, "In 5p": {"electrons_per_atom": 1.9, "centre_eV": -3.73, "lower_mark_eV": -8.7, "upper_mark_eV": -0.6}, "Sn 5s": {"electrons_per_atom": 1.6, "centre_eV": -6.55, "lower_mark_eV": -9.6, "upper_mark_eV": -1.9}, "Sn 5p": {"electrons_per_atom": 2.4, "centre_eV": -3.07, "lower_mark_eV": -7.4, "upper_mark_eV": -0.5}}, "states_at_the_fermi_level_per_eV_per_atom": 0.48, "mean_states_per_eV_per_atom_in_ranges_from_the_fermi_level": {"−1.5 to 0 eV": 0.47, "−0.3 to 0 eV": 0.46, "0 to 0.3 eV": 0.46, "0 to 1.5 eV": 0.49}, "shares_at_the_fermi_level_percent": {"Sn 5p": 40, "In 5p": 33, "In 5s": 14, "Sn 5s": 6, "the rest": 6}, "states_at_the_fermi_level_per_eV_per_atom_of_its_element": {"In 5s": 0.14, "In 5p": 0.32, "Sn 5s": 0.075, "Sn 5p": 0.48}}, "ground_state": {"method": "r²SCAN", "program": "our DFT code", "energy_above_hull_meV_per_atom": 124, "magnetic_order": "none"}, "notes_on_the_results": {"notes": ["Within 1.5 eV of the Fermi level the density of states, per eV and atom and averaged over about 0.1 eV, is highest (0.54) at +0.50 eV. Within 1.5 eV of the Fermi level it is lowest (0.39) at the lower end of that range."]}, "run_times": {"this_property": ["Our DFT code, r²SCAN single point with density of states (10 atoms, 243 k-points, 1,024-point k-mesh for the density of states): 15 s on 16 vCPUs (AMD EPYC)."]}}